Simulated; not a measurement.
{"formula": "MgZn3O4", "space_group": "Cm", "property": "point defect", "of": {"defect": "interstitial Mg"}, "method": {"name": "r²SCAN supercell at one k-point, searched from several starting structures in PBEsol, corrected for its size, and set against HSE06's band edges", "program": "VASP 6.6.1, with our DFT code for the band edges and the permittivity, and pydefect 0.10.1 for the correction", "known_error": "This sort of defect wasn't checked systematically, but donors' levels deeper than 0.1 eV were 0.4 eV from measured ones on average, and anion vacancies' 0.6 eV; formation energies were 0.5 eV off for Schottky and Frenkel pairs, nearly all in halides, and a like calculation of neutral oxygen vacancies was 0.8 eV off."}, "notes": ["Charges from +2 to 0 were calculated, in a supercell of 72 atoms whose images lie 9.8 Å apart. There, at one mean-value k-point, away from Γ, VASP relaxed six defect structures with PBEsol, and then, with r²SCAN, the best at each charge that the defect held. A relaxation stops, often at its first step in the second functional, once it is predicted to gain under 4 meV more in the first or 8 meV in the second, and that gain is counted. One that runs out of steps may have up to 50 meV left. The size correction (after Kumagai and Oba) uses a static permittivity of 7.6 to 8.6 by axis.", "Only its likeliest places were calculated, so a lower one may have been missed. Only the nearest neighbours are listed, so longer bonds may be left out. HSE06 often makes so wide a gap too narrow, by a few tenths of an eV or, in the widest, by over 2 eV, so levels may lie further from one edge or both than is given, and one just inside the true gap may be missed. The edges' error also passes into the formation energies of charged states, and of those with a shallow or localised carrier.", "The remaining notes are on the crystal's structure and ground state.", "The gap of an oxide of Zn, Cd, In or tetravalent Sn in r²SCAN is often half the real one."], "caution": "Some of these results are doubtful; see the notes after them.", "values": {"host_band_gap_eV": 3.08, "stable_charges": [2, 1, 0], "further_charges_may_be_stable": true, "transition_levels": [{"charges": "+2/+1", "above_valence_band_eV": 2.85, "below_conduction_band_eV": 0.22, "kind": "shallow donor"}, {"charges": "+1/0", "above_valence_band_eV": 3.02, "below_conduction_band_eV": 0.05, "kind": "shallow donor"}], "formation_energy_with_fermi_level_at_valence_band_top_eV": {"+2": -1.85, "+1": 1.0, "0": 4.02}, "formation_energy_with_fermi_level_in_mid_gap_eV": 1.22, "growth_for_these_energies": {"favours_the_defect": "most", "chemical_potentials_from_elements_at_0_K_eV": {"Mg": -2.67}, "in_equilibrium_with": ["the phases into which the crystal would decompose, in its place", "elemental Zn", "solid MgO from the Materials Project"]}, "opposite_growth": {"chemical_potentials_from_elements_at_0_K_eV": {"Mg": -4.85}, "in_equilibrium_with": ["the phases into which the crystal would decompose, in its place", "O₂ gas at 1000 K and 1 bar", "solid ZnO from the Materials Project"], "adds_to_formation_energy_eV": 2.17}}, "structure": {"cell": {"a": 11.784, "b": 3.25, "c": 5.609, "beta": 118.43}, "sites": [["Mg", "2a", 0, 0, 0], ["Zn", "2a", 0.2474, 0, 0.9094], ["Zn", "2a", 0.4985, 0, 0.495], ["Zn", "2a", 0.7481, 0, 0.4147], ["O", "2a", 0.0565, 0, 0.7219], ["O", "2a", 0.3064, 0, 0.3042], ["O", "2a", 0.5571, 0, 0.2204], ["O", "2a", 0.8096, 0, 0.8084]], "relaxed_in": "r²SCAN", "starting_structure": "a calculated one from the Materials Project"}, "ground_state": {"method": "r²SCAN", "program": "our DFT code", "energy_above_hull_meV_per_atom": 25, "magnetic_order": "none"}, "notes_on_the_results": {"notes": ["Aligned by the mean electrostatic potential, HSE06's valence-band top lies 0.92 eV below r²SCAN's, and its conduction-band bottom 0.34 eV above r²SCAN's, whose gap is 1.81 eV with the supercell's settings. Unless it is said below, a deep level stays put while those edges move, so its depth changes by that edge's shift.", "The level (+2/+1) is shallow: no deeper state of its electron was found by a search that began in PBEsol, and a hydrogen-like model with a calculated band mass of 0.25 free-electron masses binds it by roughly 0.22 eV. The level (+1/0) is shallow: no deeper state of its electron was found by a search that began in PBEsol, and a hydrogen-like model with a calculated band mass of 0.25 free-electron masses binds it by roughly 0.054 eV.", "At a charge of +2, it has 6 O at 2.04 to 2.17 Å and 3 Zn at 2.40 Å.", "These energies put the crystal 25 meV per atom above its competing phases of other formulas, which is within the functional's error, so it is taken as level with them, which narrows the chemical potentials' range or fixes them. From its element at 0 K, whatever else that would form, it costs 2.67 eV less.", "No run was made at a negative charge, since the search stops where PBEsol shows no level of the defect's own for more electrons, so such a state isn't ruled out.", "O₂ is taken as no richer than at 1000 K and 1 bar, and all else is at 0 K. With the Fermi level less than 0.93 eV above the valence-band top its energy is below zero, so it would form until it had pushed the Fermi level back."]}, "run_times": {"this_property": ["Our DFT code, r²SCAN single point (8 atoms, 96 k-points): 5 s on 4 vCPUs (AMD EPYC 9R45).", "Our DFT code, HSE06 single point with band energies (8 atoms, 108 k-points, bands at 1 k-point): 26 s on 16 vCPUs (AMD EPYC).", "Our DFT code, r²SCAN single point with band energies (8 atoms, 225 k-points, bands at 4 k-points): 7 s on 4 vCPUs (Intel Xeon 6975P-C).", "Our DFT code, r²SCAN DFPT Γ-point phonons, permittivity and Born charges with their ground state (8 atoms, 160 k-points, further k-points of its own for the field's response): 1.8 min on 4 vCPUs (AMD EPYC 9R45).", "pydefect, finite-size charge corrections, 5 runs: 1 to 3 s each on 4 vCPUs, summing to 10 s.", "Its runs, timed or not, include those on the perfect crystal, and any on an element, but not those behind its hull of competing phases."]}}